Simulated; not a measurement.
{"formula": "RuIr3Ga4", "space_group": "Pmmm", "property": "plasma frequency and Fermi velocity", "method": {"name": "r²SCAN", "program": "The DFT code and BoltzTraP2 26.3.1", "known_error": "In our tests on 28 metals, its plasma frequencies missed the measured ones by 13% in the median and were mostly too high, most of all in the magnets Fe and FeSn, at 1.7 and 2.6 times the measured."}, "notes": ["BoltzTraP2 interpolated the bands from 2070 irreducible k-points. The sums over the Fermi surface are at 300 K, without spin–orbit coupling. The plasma frequency is Drude's, unscreened. All electrons are taken to have one mean free path λ, which isn't calculated. Correlations that make electrons heavier are left out."], "structure": {"cell": {"a": 3.019, "b": 4.257, "c": 8.53}, "sites": [["Ru", "1a", 0, 0, 0], ["Ir", "1c", 0, 0, 0.5], ["Ir", "2r", 0, 0.5, 0.2536], ["Ga", "1f", 0.5, 0.5, 0], ["Ga", "1h", 0.5, 0.5, 0.5], ["Ga", "2s", 0.5, 0, 0.2442]], "relaxed_in": "r²SCAN", "starting_structure": "a calculated one from the Alexandria database"}, "values": {"plasma_frequency_eV": 5.52, "rms_fermi_velocity_1e5_m_per_s": 9.77, "resistivity_times_mean_free_path_1e-16_ohm_m2": 16.5, "lowest_plasma_frequency_eV": 5.35, "highest_plasma_frequency_eV": 5.64, "resistivity_times_mean_free_path_along_best_axis_1e-16_ohm_m2": 16.0, "resistivity_times_mean_free_path_along_worst_axis_1e-16_ohm_m2": 17.5}, "ground_state": {"method": "r²SCAN", "program": "dft", "energy_above_hull_meV_per_atom": 6, "magnetic_order": "none"}, "notes_on_the_results": {"notes": ["The plasma frequency is 5.64 eV along b, 5.56 along a and 5.35 along c, with a root mean square of 5.52. On their own k-mesh, these sums have 0.17 states per eV and atom at the Fermi level.", "The resistivity times λ is 16.0 × 10⁻¹⁶ Ω m² along a, 16.0 along b and 17.5 along c, with a harmonic mean of 16.5.", "The remaining notes are on the crystal's structure and ground state.", "The crystal lies 6 meV per atom above another structure of this formula, one built by analogy with a form of Sc₄RuIr₃, in space group I4/mmm."]}, "run_times": {"this_property": ["r²SCAN single point with band energies (8 atoms, 420 k-points, bands at 130 k-points): 20 s on 4 vCPUs (AMD EPYC).", "r²SCAN single point with band energies, 7 runs (8 atoms, 420 k-points): from 9 s (bands at 322 k-points) to 15 s (bands at 1,035 k-points) on 16 vCPUs (AMD EPYC), summing to 86 s.", "BoltzTraP2, band interpolation and Boltzmann transport, 4 runs (8 atoms, 5 bands): from 7 s (322 irreducible k-points) to 34 s (2,070 irreducible k-points) on 4 vCPUs (AMD EPYC), summing to 59 s.", "Together these used 28 vCPU-minutes."]}}